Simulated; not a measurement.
{"material": "ScIr on AlGaN₂(0001)", "family": "contacts to nitride semiconductors", "design": {"semiconductor": "AlGaN2", "face": "(0001)", "contact": "ScIr"}, "name": "ScIr on AlGaN₂(0001)", "semiconductor": "AlGaN2", "semiconductor_face": "(0001)", "contact": "ScIr", "contact_structure": "relaxed from COD 1537629", "contact_space_group": "Pm-3m", "spin": "none, so any magnetic order is left out", "terminating_element": null, "segregated_element": null, "method": "Periodic cells of alternating semiconductor and contact, each with two interfaces and its own orientation of the contact, which takes the strain. The learned potential PET-MAD chose each cell's endings and arrangement. Our DFT code then relaxed all but the semiconductor's middle in r²SCAN (PAW, 480 eV). A barrier joins r²SCAN's Fermi level to the bulk's HSE06 band edges through the electrostatic potential in that middle, with spin–orbit coupling in the valence edge. It is the named face's, and the interface energy is the mean of that face's and the opposite one's. The interface energy is against the bulk semiconductor and the strained contact, whose strain energy is the learned potential's, at the chemical potentials given, which are in the middle of any range that is left free, and against the pure element for any added atoms. That with no reservoir has each cell at the potentials that favour it least, of those that the two crystals allow with the difference between the two mixed elements held as given. A relaxation has settled once its forces are under 0.12 eV/Å and the next step promises under 0.03 eV, or once they are under 0.35 eV/Å and two steps have gained under 0.03 eV.", "check_against_measurements": {"summary": "This method failed its comparison with measurements on such contacts. Against published electron barriers of 13 contacts on GaN and AlN, it was 1.16 eV off (root mean square), though studies of n-type and p-type layers differ by more than that among themselves. Within one study, the difference between two contacts was 1.00 eV off, which is worse than the 0.42 eV of predicting none. AlGaN₂, BN, most compounds and interface energies are unchecked. That comparison came before the search was made to favour stoichiometric faces, and a rerun of most of its cases was still worse than predicting none. The calculated gaps of GaN and AlN are 3.15 and 5.61 eV, against a measured 3.43 (Liu et al., MRS Proceedings) and 6.02 (Physical Review B 82, 075208, 2010). So these values are this method's, and aren't known to be a real contact's.", "properties": {}}, "notes": ["across this face the ordered alloy is a stack of pure planes, and each face is tried with only three of its four endings, so which parent compound's layer the contact meets, and a surplus of up to a plane, needn't be a preference", "on this polar face the barrier is rough, as the potential's slope in the semiconductor's middle is followed in a straight line to the face", "every interface is clean and at 0 K; the search lets the outer 3 to 4 Å of each crystal mix, which for a reactive metal can take up most or all of the contact, as that may be only 11 Å thick", "the search is short and can miss the lowest arrangement, and the barriers have no image lowering or band bending", "the k-mesh is shifted to leave out the zone's centre, so states at a band's very edge aren't sampled; a negative barrier means that the Fermi level lies in the band, and its size is rough", "VASP supplied the band edges' small steps from the k-mesh to the true extrema, and the spin–orbit shift", "the two mixed elements' chemical potentials differ as the energies of formation of AlN and GaN do, or as nearly as the contact allows", "in choosing the cells, any more or less N than a stoichiometric face has was priced at whichever end of the semiconductor's range of chemical potentials favours it least", "AlGaN₂ is an ordered crystal, which stands for the alloy with equal parts", "the search could add or remove outer atoms, so the element that meets the contact needn't be the one that usually ends this face"], "caution": "Some of these results are doubtful; see the notes after them.", "electron_barrier_eV": 1.66, "hole_barrier_eV": 2.53, "hse06_band_gap_eV": 4.18, "interface_energy_J_per_m2": 1.21, "interface_energy_with_no_reservoir_J_per_m2": 2.01, "values_are": "means over the cells", "cells_without_a_result": 0, "barrier_standard_error_eV": 0.58, "barrier_standard_error_is": "from these cells' scatter", "chemical_potentials_against_the_elements_eV": {"Al": -2.6, "Ga": -0.65, "N": -0.65, "Sc": -1.14, "Ir": -1.14}, "cells": [{"contact_face": "(111)", "contact_strains_percent": [5.8, 5.8], "area_angstrom2": 60.0, "formula": "Al29Ga34Ir21N63Sc25", "electron_barrier_eV": 2.23, "hole_barrier_eV": 1.95, "interface_energy_J_per_m2": 1.17, "rough_electron_barrier_at_the_opposite_face_eV": 1.32, "k_mesh": [4, 4, 1], "largest_force_eV_per_angstrom": 0.03, "relaxation_settled": true, "thickest_mixed_layer_angstrom": 2.2, "contact_atoms": 46, "contact_atoms_over_3.6_angstrom_from_the_semiconductors": 29, "structure_from_the_learned_potential": {"lattice_angstrom": [[-1.573, 8.172, 0.0], [-6.291, -5.448, 0.0], [0.468, -3.966, 37.528]], "species": ["Ir", "Ir", "Ir", "Sc", "Sc", "Sc", "Ir", "Ir", "Ir", "Sc", "Sc", "Sc", "Sc", "N", "N", "N", "N", "N", "N", "N", "Ga", "Ga", "Ga", "Ga", "Ga", "Ga", "Ga", "N", "N", "N", "N", "N", "N", "N", "Al", "Al", "Al", "Al", "Al", "Al", "Al", "N", "N", "N", "N", "N", "N", "N", "Ga", "Ga", "Ga", "Ga", "Ga", "Ga", "Ga", "N", "N", "N", "N", "N", "N", "N", "Al", "Al", "Al", "Al", "Al", "Al", "Al", "N", "N", "N", "N", "N", "N", "N", "Ga", "Ga", "Ga", "Ga", "Ga", "Ga", "Ga", "N", "N", "N", "N", "N", "N", "N", "Al", "Al", "Al", "Al", "Al", "Al", "Al", "N", "N", "N", "N", "N", "N", "N", "Ga", "Ga", "Ga", "Ga", "Ga", "Ga", "Ga", "Al", "N", "N", "N", "N", "N", "N", "N", "Al", "Al", "Al", "Al", "Al", "Al", "Ga", "N", "N", "N", "N", "N", "N", "Ga", "Ga", "Sc", "Sc", "Ga", "Ga", "N", "Sc", "Al", "Ga", "Ir", "Ir", "Ir", "Sc", "Sc", "Sc", "Ir", "Ir", "Ir", "Sc", "Sc", "Sc", "Ir", "Ir", "Ir", "Sc", "Sc", "Sc", "Ir", "Ir", "Ir", "Sc", "Sc", "Sc", "Ir", "Ir", "Ir", "Sc", "Sc", "Sc"], "cartesian_positions_angstrom": [[-4.843, 2.111, -15.345], [-6.51, -2.487, -15.216], [-1.806, -1.492, -15.109], [-7.011, 0.312, -14.597], [-3.9, -3.321, -14.465], [-2.244, 1.158, -14.324], [-4.626, -0.535, -13.766], [-2.735, 4.017, -13.675], [-7.286, 2.94, -13.656], [-4.806, 2.266, -12.649], [-6.515, -2.187, -12.373], [-3.187, -1.583, -11.957], [-1.574, 6.41, -11.849], [-4.713, -2.647, -10.702], [-1.475, 2.717, -10.601], [-3.171, 5.552, -10.593], [-4.691, 2.687, -10.554], [-6.41, 0.01, -10.594], [-3.164, -0.056, -10.498], [-1.558, 8.081, -10.479], [-3.068, 1.801, -9.965], [-4.724, 4.511, -9.935], [-6.235, -3.7, -9.902], [-4.824, -0.852, -9.831], [-1.644, 4.476, -9.823], [-6.23, 1.826, -9.776], [-1.59, -0.848, -9.691], [-3.126, 1.813, -7.954], [-4.722, 4.546, -7.96], [-6.268, -3.642, -7.933], [-4.748, -0.902, -7.901], [-1.595, 4.535, -7.895], [-6.273, 1.807, -7.861], [-1.576, -0.901, -7.804], [-1.566, 2.704, -7.333], [-4.715, -2.727, -7.329], [-4.686, 2.728, -7.334], [-3.168, 0.021, -7.304], [-3.164, 5.438, -7.295], [-6.272, -5.44, -7.283], [-6.31, -0.007, -7.287], [-4.715, -2.723, -5.447], [-6.3, -0.003, -5.419], [-3.158, 0.007, -5.428], [-4.71, 2.729, -5.449], [0.005, 0.005, -5.415], [-1.568, 2.719, -5.448], [-3.153, 5.442, -5.424], [-6.288, -3.626, -4.75], [-1.579, 4.533, -4.75], [-4.722, -0.91, -4.75], [-6.282, 1.819, -4.752], [-1.577, -0.905, -4.755], [-3.143, 1.821, -4.752], [-4.724, 4.538, -4.749], [-6.291, -3.632, -2.798], [-1.573, 4.54, -2.798], [-4.718, -0.908, -2.798], [-6.291, 1.816, -2.798], [-1.573, -0.908, -2.798], [-3.145, 1.816, -2.798], [-4.718, 4.54, -2.798], [-4.718, -2.724, -2.226], [-6.291, 0.0, -2.226], [-3.145, 0.0, -2.226], [-4.718, 2.724, -2.226], [0.0, 0.0, -2.226], [-1.573, 2.724, -2.226], [-3.145, 5.448, -2.226], [-4.718, -2.724, -0.334], [-6.291, 0.0, -0.334], [-3.145, 0.0, -0.334], [-4.718, 2.724, -0.334], [0.0, 0.0, -0.334], [-1.573, 2.724, -0.334], [-3.145, 5.448, -0.334], [-6.291, -3.632, 0.334], [-1.573, 4.54, 0.334], [-4.718, -0.908, 0.334], [-6.291, 1.816, 0.334], [-1.573, -0.908, 0.334], [-3.145, 1.816, 0.334], [-4.718, 4.54, 0.334], [-6.291, -3.632, 2.3], [-1.573, 4.54, 2.3], [-4.718, -0.908, 2.3], [-6.291, 1.816, 2.3], [-1.573, -0.908, 2.3], [-3.145, 1.816, 2.3], [-4.718, 4.54, 2.3], [-4.718, -2.724, 2.872], [-6.291, 0.0, 2.872], [-3.145, 0.0, 2.872], [-4.718, 2.724, 2.872], [0.0, 0.0, 2.872], [-1.573, 2.724, 2.872], [-3.145, 5.448, 2.872], [-4.713, -2.727, 4.776], [-6.297, -0.002, 4.769], [-3.14, -0.006, 4.77], [-4.718, 2.731, 4.768], [-0.012, -0.003, 4.771], [-1.57, 2.738, 4.772], [-3.142, 5.451, 4.765], [-6.293, -3.635, 5.419], [-1.582, 4.554, 5.446], [-4.721, -0.904, 5.42], [-6.293, 1.818, 5.412], [-1.576, -0.92, 5.447], [-3.142, 1.815, 5.406], [-4.701, 4.547, 5.433], [-4.71, 2.718, 7.916], [-6.29, 1.816, 7.369], [-4.685, 4.551, 7.411], [-1.592, 4.567, 7.431], [-4.723, -0.905, 7.387], [-6.296, -3.646, 7.393], [-3.138, 1.815, 7.357], [-1.579, -0.936, 7.435], [-7.863, 2.695, 7.947], [-3.15, 5.45, 8.089], [-4.705, -2.728, 7.914], [-1.585, 2.739, 7.932], [-6.289, 0.011, 7.964], [-3.147, 0.012, 7.954], [-1.613, -0.722, 10.697], [-4.708, -2.789, 9.788], [-6.286, 0.049, 9.852], [-1.549, 2.791, 9.809], [-7.869, 2.676, 9.864], [-3.135, 0.042, 9.819], [-3.176, 5.445, 10.236], [-6.3, -3.648, 10.336], [-1.41, 4.516, 10.676], [-4.686, -0.96, 10.695], [-3.124, 1.868, 10.759], [-6.267, 1.855, 10.549], [-4.9, 4.377, 10.624], [-4.729, 2.7, 9.772], [-1.72, -2.78, 12.528], [-5.042, 0.848, 12.884], [-6.597, -3.49, 12.752], [-7.018, -0.858, 13.271], [-3.674, -4.766, 13.104], [-2.544, -0.117, 13.188], [-6.021, -6.34, 14.078], [-2.874, 2.626, 14.154], [-4.438, -1.89, 14.111], [-1.811, -2.783, 15.11], [-4.97, 0.833, 15.23], [-6.536, -3.706, 15.135], [-7.081, -0.962, 15.994], [-2.341, -0.081, 15.964], [-3.908, -4.596, 15.931], [-4.451, -1.88, 16.833], [-6.002, -6.402, 16.827], [-2.881, 2.645, 16.876], [-1.823, -2.792, 17.774], [-4.966, 0.856, 17.826], [-6.545, -3.696, 17.774], [-7.09, -0.969, 18.657], [-2.335, -0.063, 18.646], [-3.908, -4.595, 18.614], [-4.437, -1.871, 19.545], [-6.028, -6.42, 19.578], [-2.86, 2.662, 19.63], [-1.816, -2.774, 20.479], [-4.982, 0.844, 20.448], [-6.525, -3.693, 20.369], [-7.087, -0.957, 21.347], [-2.35, -0.074, 21.358], [-3.874, -4.599, 21.276]]}, "structure_relaxed_in_r2scan": {"lattice_angstrom": [[-1.573, 8.172, 0.0], [-6.291, -5.448, 0.0], [0.389, -3.943, 37.517]], "species": ["Ir", "Ir", "Ir", "Sc", "Sc", "Sc", "Ir", "Ir", "Ir", "Sc", "Sc", "Sc", "Sc", "N", "N", "N", "N", "N", "N", "N", "Ga", "Ga", "Ga", "Ga", "Ga", "Ga", "Ga", "N", "N", "N", "N", "N", "N", "N", "Al", "Al", "Al", "Al", "Al", "Al", "Al", "N", "N", "N", "N", "N", "N", "N", "Ga", "Ga", "Ga", "Ga", "Ga", "Ga", "Ga", "N", "N", "N", "N", "N", "N", "N", "Al", "Al", "Al", "Al", "Al", "Al", "Al", "N", "N", "N", "N", "N", "N", "N", "Ga", "Ga", "Ga", "Ga", "Ga", "Ga", "Ga", "N", "N", "N", "N", "N", "N", "N", "Al", "Al", "Al", "Al", "Al", "Al", "Al", "N", "N", "N", "N", "N", "N", "N", "Ga", "Ga", "Ga", "Ga", "Ga", "Ga", "Ga", "Al", "N", "N", "N", "N", "N", "N", "N", "Al", "Al", "Al", "Al", "Al", "Al", "Ga", "N", "N", "N", "N", "N", "N", "Ga", "Ga", "Sc", "Sc", "Ga", "Ga", "N", "Sc", "Al", "Ga", "Ir", "Ir", "Ir", "Sc", "Sc", "Sc", "Ir", "Ir", "Ir", "Sc", "Sc", "Sc", "Ir", "Ir", "Ir", "Sc", "Sc", "Sc", "Ir", "Ir", "Ir", "Sc", "Sc", "Sc", "Ir", "Ir", "Ir", "Sc", "Sc", "Sc"], "cartesian_positions_angstrom": [[-4.813, 2.093, -15.345], [-6.5, -2.529, -15.234], [-1.827, -1.494, -15.1], [-7.021, 0.293, -14.598], [-3.894, -3.341, -14.497], [-2.237, 1.116, -14.361], [-4.636, -0.601, -13.787], [-2.724, 4.032, -13.672], [-7.282, 2.898, -13.672], [-4.821, 2.275, -12.679], [-6.591, -2.197, -12.458], [-3.214, -1.619, -11.977], [-1.565, 6.404, -11.856], [-4.708, -2.646, -10.654], [-1.48, 2.725, -10.586], [-3.169, 5.557, -10.57], [-4.696, 2.696, -10.553], [-6.404, 0.025, -10.551], [-3.167, -0.058, -10.505], [-1.563, 8.091, -10.459], [-3.075, 1.801, -9.984], [-4.724, 4.515, -9.934], [-6.237, -3.683, -9.914], [-4.82, -0.851, -9.836], [-1.639, 4.481, -9.826], [-6.234, 1.837, -9.776], [-1.595, -0.841, -9.702], [-3.129, 1.813, -7.948], [-4.72, 4.545, -7.944], [-6.27, -3.639, -7.923], [-4.745, -0.901, -7.889], [-1.596, 4.538, -7.883], [-6.275, 1.812, -7.846], [-1.579, -0.901, -7.799], [-1.566, 2.704, -7.341], [-4.716, -2.726, -7.334], [-4.687, 2.727, -7.335], [-3.168, 0.022, -7.31], [-3.164, 5.44, -7.299], [-6.276, -5.436, -7.293], [-6.31, -0.004, -7.294], [-4.714, -2.724, -5.438], [-6.299, -0.003, -5.413], [-3.156, 0.007, -5.42], [-4.708, 2.729, -5.437], [0.005, 0.004, -5.41], [-1.568, 2.719, -5.44], [-3.152, 5.444, -5.416], [-6.288, -3.627, -4.756], [-1.579, 4.532, -4.755], [-4.721, -0.91, -4.755], [-6.283, 1.819, -4.758], [-1.577, -0.905, -4.76], [-3.142, 1.821, -4.756], [-4.722, 4.538, -4.754], [-6.291, -3.632, -2.798], [-1.573, 4.54, -2.798], [-4.718, -0.908, -2.798], [-6.291, 1.816, -2.798], [-1.573, -0.908, -2.798], [-3.145, 1.816, -2.798], [-4.718, 4.54, -2.798], [-4.718, -2.724, -2.226], [-6.291, 0.0, -2.226], [-3.145, 0.0, -2.226], [-4.718, 2.724, -2.226], [0.0, 0.0, -2.226], [-1.573, 2.724, -2.226], [-3.145, 5.448, -2.226], [-4.718, -2.724, -0.334], [-6.291, 0.0, -0.334], [-3.145, 0.0, -0.334], [-4.718, 2.724, -0.334], [0.0, 0.0, -0.334], [-1.573, 2.724, -0.334], [-3.145, 5.448, -0.334], [-6.291, -3.632, 0.334], [-1.573, 4.54, 0.334], [-4.718, -0.908, 0.334], [-6.291, 1.816, 0.334], [-1.573, -0.908, 0.334], [-3.145, 1.816, 0.334], [-4.718, 4.54, 0.334], [-6.291, -3.632, 2.3], [-1.573, 4.54, 2.3], [-4.718, -0.908, 2.3], [-6.291, 1.816, 2.3], [-1.573, -0.908, 2.3], [-3.145, 1.816, 2.3], [-4.718, 4.54, 2.3], [-4.718, -2.724, 2.872], [-6.291, 0.0, 2.872], [-3.145, 0.0, 2.872], [-4.718, 2.724, 2.872], [0.0, 0.0, 2.872], [-1.573, 2.724, 2.872], [-3.145, 5.448, 2.872], [-4.712, -2.729, 4.767], [-6.294, -0.002, 4.76], [-3.137, -0.008, 4.762], [-4.716, 2.731, 4.76], [-0.009, -0.004, 4.762], [-1.564, 2.738, 4.763], [-3.139, 5.451, 4.757], [-6.291, -3.637, 5.424], [-1.58, 4.554, 5.451], [-4.719, -0.906, 5.423], [-6.293, 1.817, 5.414], [-1.571, -0.923, 5.453], [-3.137, 1.815, 5.405], [-4.698, 4.55, 5.435], [-4.707, 2.72, 7.901], [-6.29, 1.818, 7.36], [-4.683, 4.556, 7.399], [-1.586, 4.569, 7.422], [-4.719, -0.906, 7.377], [-6.292, -3.646, 7.383], [-3.131, 1.818, 7.342], [-1.57, -0.933, 7.426], [-7.859, 2.7, 7.967], [-3.144, 5.451, 8.107], [-4.706, -2.731, 7.924], [-1.576, 2.741, 7.941], [-6.283, 0.013, 7.97], [-3.14, 0.014, 7.952], [-1.618, -0.724, 10.711], [-4.711, -2.788, 9.787], [-6.269, 0.047, 9.849], [-1.542, 2.795, 9.802], [-7.861, 2.674, 9.875], [-3.128, 0.05, 9.803], [-3.172, 5.447, 10.192], [-6.298, -3.65, 10.402], [-1.401, 4.52, 10.696], [-4.666, -0.969, 10.698], [-3.127, 1.885, 10.742], [-6.248, 1.856, 10.566], [-4.888, 4.375, 10.617], [-4.725, 2.701, 9.74], [-1.724, -2.785, 12.509], [-5.058, 0.846, 12.877], [-6.708, -3.483, 12.76], [-7.034, -0.835, 13.238], [-3.651, -4.776, 13.038], [-2.573, -0.132, 13.145], [-6.04, -6.344, 14.064], [-2.92, 2.619, 14.155], [-4.476, -1.893, 14.092], [-1.838, -2.79, 15.085], [-5.012, 0.818, 15.212], [-6.548, -3.74, 15.116], [-7.115, -0.977, 15.958], [-2.376, -0.091, 15.929], [-3.95, -4.601, 15.896], [-4.477, -1.892, 16.812], [-6.037, -6.422, 16.806], [-2.932, 2.635, 16.859], [-1.853, -2.81, 17.751], [-4.998, 0.839, 17.797], [-6.577, -3.708, 17.742], [-7.116, -0.99, 18.62], [-2.367, -0.081, 18.613], [-3.946, -4.61, 18.583], [-4.475, -1.885, 19.513], [-6.061, -6.432, 19.538], [-2.887, 2.643, 19.603], [-1.851, -2.798, 20.46], [-5.011, 0.827, 20.415], [-6.561, -3.704, 20.34], [-7.115, -0.976, 21.309], [-2.384, -0.093, 21.327], [-3.941, -4.605, 21.235]]}}, {"contact_face": "(111)", "contact_strains_percent": [5.8, 5.8], "area_angstrom2": 60.0, "formula": "Al28Ga33Ir21N62Sc27", "electron_barrier_eV": 1.08, "hole_barrier_eV": 3.11, "interface_energy_J_per_m2": 1.24, "rough_electron_barrier_at_the_opposite_face_eV": 0.45, "k_mesh": [4, 4, 1], "largest_force_eV_per_angstrom": 0.099, "relaxation_settled": true, "thickest_mixed_layer_angstrom": 1.7, "contact_atoms": 48, "contact_atoms_over_3.6_angstrom_from_the_semiconductors": 32, "structure_from_the_learned_potential": {"lattice_angstrom": [[-1.573, 8.172, 0.0], [-6.291, -5.448, 0.0], [-2.496, 2.399, 37.612]], "species": ["Ir", "Ir", "Ir", "Sc", "Sc", "Sc", "Ir", "Ir", "Ir", "Sc", "Sc", "Sc", "Sc", "Sc", "N", "N", "N", "N", "N", "N", "N", "Ga", "Ga", "Ga", "Ga", "Ga", "Ga", "Ga", "N", "N", "N", "N", "N", "N", "N", "Al", "Al", "Al", "Al", "Al", "Al", "Al", "N", "N", "N", "N", "N", "N", "N", "Ga", "Ga", "Ga", "Ga", "Ga", "Ga", "Ga", "N", "N", "N", "N", "N", "N", "N", "Al", "Al", "Al", "Al", "Al", "Al", "Al", "N", "N", "N", "N", "N", "N", "N", "Ga", "Ga", "Ga", "Ga", "Ga", "Ga", "Ga", "N", "N", "N", "N", "N", "N", "N", "Al", "Al", "Al", "Al", "Al", "Al", "Al", "N", "N", "N", "N", "N", "N", "N", "Ga", "Ga", "Ga", "Ga", "Ga", "Ga", "Ga", "Al", "Al", "N", "N", "N", "N", "N", "N", "Al", "N", "Al", "Al", "Al", "Al", "Ga", "N", "N", "N", "N", "Sc", "N", "Ga", "Ga", "Ga", "Ga", "N", "Sc", "Sc", "Sc", "Ir", "Ir", "Ir", "Sc", "Sc", "Sc", "Ir", "Ir", "Ir", "Sc", "Sc", "Sc", "Ir", "Ir", "Ir", "Sc", "Sc", "Sc", "Ir", "Ir", "Ir", "Sc", "Sc", "Sc", "Ir", "Ir", "Ir", "Sc", "Sc", "Sc"], "cartesian_positions_angstrom": [[-1.561, 0.908, -15.769], [-4.713, 4.535, -15.752], [-6.286, 0.004, -15.736], [-4.239, 1.943, -14.808], [-5.628, -2.741, -14.819], [-2.695, 6.25, -14.815], [-3.698, -0.671, -14.134], [-6.995, 2.578, -14.146], [-1.871, 3.54, -14.137], [-1.564, 0.906, -13.164], [-6.29, -0.001, -12.985], [-6.362, 3.48, -11.949], [-2.976, 3.646, -11.951], [-3.24, -1.68, -11.947], [-6.292, -0.001, -10.646], [-3.184, 5.433, -10.646], [-4.688, -2.751, -10.646], [-4.713, 2.763, -10.645], [-6.23, -5.373, -10.56], [-1.671, 2.74, -10.558], [-3.113, -0.095, -10.556], [-1.469, -0.892, -9.867], [-6.358, -3.55, -9.868], [-3.184, 1.717, -9.868], [-6.268, 1.752, -9.842], [-1.53, 4.592, -9.842], [-4.786, -0.898, -9.841], [-4.719, 4.539, -9.745], [-1.549, -0.914, -7.927], [-6.298, -3.61, -7.928], [-3.161, 1.798, -7.927], [-6.279, 1.81, -7.915], [-1.574, 4.553, -7.915], [-4.729, -0.916, -7.914], [-4.718, 4.54, -7.86], [-6.282, -5.435, -7.322], [-3.138, -0.014, -7.322], [-1.588, 2.724, -7.322], [-3.135, 5.459, -7.289], [-4.734, -2.721, -7.29], [-4.713, 2.708, -7.29], [-6.291, -0.0, -7.29], [-4.723, -2.722, -5.43], [-6.292, 0.001, -5.431], [-3.144, -0.004, -5.45], [-4.719, 2.721, -5.43], [0.002, 0.006, -5.45], [-1.58, 2.725, -5.45], [-3.144, 5.451, -5.429], [-6.297, -3.629, -4.75], [-1.574, 4.537, -4.746], [-4.716, -0.905, -4.746], [-6.295, 1.819, -4.746], [-1.57, -0.903, -4.75], [-3.145, 1.812, -4.75], [-4.719, 4.541, -4.746], [-6.291, -3.632, -2.798], [-1.573, 4.54, -2.798], [-4.718, -0.908, -2.798], [-6.291, 1.816, -2.798], [-1.573, -0.908, -2.798], [-3.145, 1.816, -2.798], [-4.718, 4.54, -2.798], [-4.718, -2.724, -2.226], [-6.291, 0.0, -2.226], [-3.145, 0.0, -2.226], [-4.718, 2.724, -2.226], [0.0, 0.0, -2.226], [-1.573, 2.724, -2.226], [-3.145, 5.448, -2.226], [-4.718, -2.724, -0.334], [-6.291, 0.0, -0.334], [-3.145, 0.0, -0.334], [-4.718, 2.724, -0.334], [0.0, 0.0, -0.334], [-1.573, 2.724, -0.334], [-3.145, 5.448, -0.334], [-6.291, -3.632, 0.334], [-1.573, 4.54, 0.334], [-4.718, -0.908, 0.334], [-6.291, 1.816, 0.334], [-1.573, -0.908, 0.334], [-3.145, 1.816, 0.334], [-4.718, 4.54, 0.334], [-6.291, -3.632, 2.3], [-1.573, 4.54, 2.3], [-4.718, -0.908, 2.3], [-6.291, 1.816, 2.3], [-1.573, -0.908, 2.3], [-3.145, 1.816, 2.3], [-4.718, 4.54, 2.3], [-4.718, -2.724, 2.872], [-6.291, 0.0, 2.872], [-3.145, 0.0, 2.872], [-4.718, 2.724, 2.872], [0.0, 0.0, 2.872], [-1.573, 2.724, 2.872], [-3.145, 5.448, 2.872], [-4.715, -2.74, 4.785], [-6.281, 0.001, 4.972], [-3.131, -0.009, 4.787], [-4.701, 2.748, 4.766], [-0.022, 0.005, 4.763], [-1.586, 2.703, 4.76], [-3.163, 5.469, 4.764], [-6.303, -3.634, 5.411], [-1.664, 4.493, 5.367], [-4.64, -0.958, 5.394], [-6.289, 1.928, 5.38], [-1.562, -0.91, 5.468], [-3.158, 1.803, 5.419], [-4.703, 4.552, 5.45], [-1.569, 2.712, 7.911], [-6.312, 0.02, 7.241], [-1.591, 4.523, 7.366], [-3.16, 1.821, 7.373], [-4.691, 4.562, 7.413], [-1.582, -0.914, 7.439], [-6.296, -3.665, 7.358], [-4.738, -0.914, 7.587], [-4.728, -2.835, 7.987], [-6.289, 1.852, 7.396], [-1.588, 8.154, 8.007], [-3.1, 0.054, 8.041], [-4.704, 2.752, 7.971], [-3.102, 5.45, 8.065], [-0.482, 1.953, 10.248], [-4.871, -2.879, 9.88], [-4.653, 2.856, 9.84], [-2.979, 5.47, 9.931], [-3.198, 0.171, 9.955], [-5.042, -0.86, 10.043], [-0.066, 0.018, 9.895], [-6.243, 2.16, 10.714], [-2.863, 2.287, 10.361], [-4.607, 4.719, 10.64], [-1.668, -0.886, 10.705], [-5.975, 0.244, 11.525], [-1.79, 5.056, 11.797], [-5.167, -3.681, 12.312], [-3.719, 0.524, 12.183], [-1.568, 2.414, 12.66], [-3.042, -2.034, 12.899], [-6.255, 1.751, 13.099], [-4.086, 3.379, 13.76], [-5.722, -1.087, 13.819], [-0.94, -0.317, 13.78], [-1.976, 5.158, 14.613], [-5.125, -3.911, 14.795], [-3.562, 0.608, 14.742], [-3.022, -2.112, 15.601], [-1.46, 2.438, 15.533], [-6.173, 1.533, 15.705], [-0.935, -0.278, 16.482], [-5.642, -1.23, 16.471], [-4.05, 3.333, 16.464], [-5.123, -3.926, 17.435], [-3.527, 0.596, 17.412], [-1.974, 5.13, 17.369], [-3.002, -2.128, 18.263], [-1.446, 2.422, 18.234], [-6.162, 1.491, 18.304], [-0.918, -0.32, 19.198], [-5.638, -1.224, 19.202], [-4.057, 3.316, 19.174], [-5.108, -3.954, 20.09], [-3.536, 0.589, 20.081], [-1.966, 5.127, 20.062], [-2.998, -2.145, 20.925], [-1.453, 2.394, 20.913], [-6.16, 1.508, 20.938]]}, "structure_relaxed_in_r2scan": {"lattice_angstrom": [[-1.573, 8.172, 0.0], [-6.291, -5.448, 0.0], [-2.451, 2.308, 37.613]], "species": ["Ir", "Ir", "Ir", "Sc", "Sc", "Sc", "Ir", "Ir", "Ir", "Sc", "Sc", "Sc", "Sc", "Sc", "N", "N", "N", "N", "N", "N", "N", "Ga", "Ga", "Ga", "Ga", "Ga", "Ga", "Ga", "N", "N", "N", "N", "N", "N", "N", "Al", "Al", "Al", "Al", "Al", "Al", "Al", "N", "N", "N", "N", "N", "N", "N", "Ga", "Ga", "Ga", "Ga", "Ga", "Ga", "Ga", "N", "N", "N", "N", "N", "N", "N", "Al", "Al", "Al", "Al", "Al", "Al", "Al", "N", "N", "N", "N", "N", "N", "N", "Ga", "Ga", "Ga", "Ga", "Ga", "Ga", "Ga", "N", "N", "N", "N", "N", "N", "N", "Al", "Al", "Al", "Al", "Al", "Al", "Al", "N", "N", "N", "N", "N", "N", "N", "Ga", "Ga", "Ga", "Ga", "Ga", "Ga", "Ga", "Al", "Al", "N", "N", "N", "N", "N", "N", "Al", "N", "Al", "Al", "Al", "Al", "Ga", "N", "N", "N", "N", "Sc", "N", "Ga", "Ga", "Ga", "Ga", "N", "Sc", "Sc", "Sc", "Ir", "Ir", "Ir", "Sc", "Sc", "Sc", "Ir", "Ir", "Ir", "Sc", "Sc", "Sc", "Ir", "Ir", "Ir", "Sc", "Sc", "Sc", "Ir", "Ir", "Ir", "Sc", "Sc", "Sc", "Ir", "Ir", "Ir", "Sc", "Sc", "Sc"], "cartesian_positions_angstrom": [[-1.592, 0.877, -15.892], [-4.729, 4.51, -15.869], [-6.31, -0.026, -15.796], [-4.272, 1.916, -14.879], [-5.638, -2.762, -14.884], [-2.716, 6.211, -14.863], [-3.714, -0.724, -14.166], [-6.999, 2.561, -14.175], [-1.893, 3.523, -14.178], [-1.58, 0.887, -13.363], [-6.289, -0.012, -13.08], [-6.39, 3.474, -11.988], [-2.958, 3.616, -11.986], [-3.227, -1.66, -11.962], [-6.29, -0.001, -10.611], [-3.186, 5.432, -10.608], [-4.68, -2.751, -10.604], [-4.71, 2.769, -10.61], [-6.218, -5.376, -10.515], [-1.667, 2.75, -10.513], [-3.117, -0.094, -10.51], [-1.467, -0.893, -9.875], [-6.35, -3.55, -9.879], [-3.183, 1.723, -9.876], [-6.259, 1.757, -9.852], [-1.536, 4.596, -9.851], [-4.784, -0.902, -9.846], [-4.716, 4.537, -9.752], [-1.548, -0.914, -7.905], [-6.296, -3.609, -7.907], [-3.161, 1.8, -7.906], [-6.275, 1.812, -7.895], [-1.574, 4.555, -7.894], [-4.728, -0.917, -7.892], [-4.716, 4.54, -7.839], [-6.28, -5.434, -7.335], [-3.138, -0.014, -7.334], [-1.587, 2.726, -7.336], [-3.134, 5.46, -7.298], [-4.732, -2.721, -7.298], [-4.712, 2.709, -7.297], [-6.29, 0.001, -7.299], [-4.721, -2.723, -5.416], [-6.29, 0.0, -5.417], [-3.142, -0.006, -5.438], [-4.717, 2.721, -5.415], [0.005, 0.006, -5.438], [-1.578, 2.725, -5.438], [-3.142, 5.45, -5.415], [-6.296, -3.63, -4.759], [-1.572, 4.536, -4.754], [-4.714, -0.906, -4.754], [-6.294, 1.818, -4.754], [-1.567, -0.903, -4.759], [-3.143, 1.81, -4.759], [-4.718, 4.54, -4.754], [-6.291, -3.632, -2.798], [-1.573, 4.54, -2.798], [-4.718, -0.908, -2.798], [-6.291, 1.816, -2.798], [-1.573, -0.908, -2.798], [-3.145, 1.816, -2.798], [-4.718, 4.54, -2.798], [-4.718, -2.724, -2.226], [-6.291, 0.0, -2.226], [-3.145, 0.0, -2.226], [-4.718, 2.724, -2.226], [0.0, 0.0, -2.226], [-1.573, 2.724, -2.226], [-3.145, 5.448, -2.226], [-4.718, -2.724, -0.334], [-6.291, 0.0, -0.334], [-3.145, 0.0, -0.334], [-4.718, 2.724, -0.334], [0.0, 0.0, -0.334], [-1.573, 2.724, -0.334], [-3.145, 5.448, -0.334], [-6.291, -3.632, 0.334], [-1.573, 4.54, 0.334], [-4.718, -0.908, 0.334], [-6.291, 1.816, 0.334], [-1.573, -0.908, 0.334], [-3.145, 1.816, 0.334], [-4.718, 4.54, 0.334], [-6.291, -3.632, 2.3], [-1.573, 4.54, 2.3], [-4.718, -0.908, 2.3], [-6.291, 1.816, 2.3], [-1.573, -0.908, 2.3], [-3.145, 1.816, 2.3], [-4.718, 4.54, 2.3], [-4.718, -2.724, 2.872], [-6.291, 0.0, 2.872], [-3.145, 0.0, 2.872], [-4.718, 2.724, 2.872], [0.0, 0.0, 2.872], [-1.573, 2.724, 2.872], [-3.145, 5.448, 2.872], [-4.713, -2.686, 4.772], [-6.278, 0.028, 4.782], [-3.158, 0.014, 4.781], [-4.716, 2.76, 4.758], [-0.018, 0.014, 4.748], [-1.581, 2.753, 4.758], [-3.139, 5.484, 4.761], [-6.292, -3.616, 5.384], [-1.574, 4.576, 5.42], [-4.721, -0.882, 5.484], [-6.296, 1.866, 5.41], [-1.582, -0.88, 5.465], [-3.154, 1.836, 5.42], [-4.704, 4.58, 5.432], [-1.559, 2.776, 7.873], [-6.339, 0.153, 7.954], [-1.56, 4.604, 7.387], [-3.15, 1.867, 7.378], [-4.688, 4.618, 7.381], [-1.589, -0.851, 7.429], [-6.3, -3.601, 7.311], [-4.738, -0.862, 7.542], [-4.732, -2.767, 7.965], [-6.299, 1.934, 7.356], [-1.6, 8.242, 8.003], [-3.125, 0.084, 8.075], [-4.7, 2.818, 7.955], [-3.112, 5.507, 8.052], [-0.554, 2.073, 10.195], [-4.883, -2.925, 9.833], [-4.648, 2.872, 9.827], [-2.984, 5.494, 9.906], [-3.192, 0.166, 9.995], [-4.996, -0.941, 10.233], [-0.061, 0.116, 9.901], [-6.259, 1.715, 10.316], [-2.986, 2.172, 10.492], [-4.576, 4.702, 10.613], [-1.588, -0.878, 10.723], [-5.817, -0.223, 11.951], [-1.715, 4.954, 11.762], [-5.18, -4.178, 11.993], [-3.638, 0.306, 12.29], [-1.518, 2.207, 12.634], [-2.985, -2.264, 12.844], [-6.24, 1.548, 12.928], [-4.074, 3.218, 13.686], [-5.675, -1.419, 13.691], [-0.904, -0.51, 13.756], [-1.982, 4.968, 14.571], [-5.122, -4.097, 14.612], [-3.531, 0.473, 14.772], [-3.021, -2.276, 15.531], [-1.445, 2.284, 15.494], [-6.164, 1.346, 15.572], [-0.92, -0.436, 16.432], [-5.619, -1.381, 16.414], [-4.07, 3.172, 16.388], [-5.12, -4.077, 17.315], [-3.534, 0.459, 17.379], [-1.97, 5.002, 17.292], [-3.002, -2.267, 18.194], [-1.441, 2.287, 18.176], [-6.169, 1.374, 18.21], [-0.908, -0.441, 19.128], [-5.64, -1.35, 19.115], [-4.06, 3.2, 19.075], [-5.104, -4.07, 20.008], [-3.537, 0.476, 20.037], [-1.958, 5.003, 19.998], [-2.983, -2.264, 20.842], [-1.448, 2.272, 20.837], [-6.152, 1.4, 20.851]]}}], "notes_on_the_results": {"notes": ["in all of its cells the two crystals have mixed, so the interface isn't abrupt: the barrier there is that of the mixed layer found, and not of the contact's own crystal and face, and the interface energy includes the heat of that reaction, as far as this thin cell and short search let it go", "the search could add or remove atoms at the chemical potentials given, as if from a reservoir, and the interface energy includes what that gained; had the two crystals been their only source, with pure elements left over or the alloy's proportions shifted, the same cells would give 2.01 J/m², or less if those elements reacted in turn"]}, "run_times": ["structure search with the learned potential PET-MAD, 2 runs (171 to 172 atoms): 929 to 939 s each on 16 vCPUs (AMD EPYC).", "r²SCAN relaxation in our DFT code, 2 runs (171 to 172 atoms): 333 to 773 s each on 16 vCPUs (AMD EPYC, Intel Xeon).", "r²SCAN single point in our DFT code (172 atoms): 1,861 s on 16 vCPUs (Intel Xeon).", "r²SCAN single point in our DFT code (171 atoms): 226 s on 16 vCPUs (Intel Xeon)."]}